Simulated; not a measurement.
{"formula": "LaGaOSe2", "space_group": "Pca2_1", "property": "spin–orbit splittings at the band edges", "method": {"name": "r²SCAN with spin–orbit coupling", "program": "dft", "known_error": "In our tests on 11 semiconductors with no atom heavier than tellurium, r²SCAN's split-off energies were typically 5% under the measured ones (in Carrier and Wei, arXiv:cond-mat/0403409), while its gaps are usually too narrow, and its spin splittings have had only one test against measurement (Sakano et al., arXiv:1205.3005)."}, "notes": ["The bands, and so the gap, were made self-consistent with spin–orbit coupling, with no atom moved.", "Coordinates of k are in the reciprocal axes of the conventional cell.", "The remaining notes are on the crystal's structure and ground state.", "The gap in r²SCAN is typically 20 to 30% too narrow, by our tests."], "structure": {"cell": {"a": 6, "b": 12.294, "c": 5.978}, "sites": [["La", "4a", 0.0025, 0.0953, 0], ["Ga", "4a", 0.0787, 0.3985, 0.4099], ["O", "4a", 0.2507, 0.9986, 0.7469], ["Se", "4a", 0.0068, 0.7795, 1.0021], ["Se", "4a", 0.0279, 0.4155, 1.0062]], "relaxed_in": "r²SCAN", "starting_structure": "a calculated one from the Materials Project"}, "values": {"r²SCAN_gap_without_the_coupling_eV": 2.07, "r²SCAN_gap_with_the_coupling_eV": 1.94, "valence_top_at": "Γ", "conduction_bottom_at": "near k = (0, 0.08, 0)", "valence_spin_splitting_meV": 0, "valence_spin_splitting_coefficient_α_eV_Å": "under 0.05", "conduction_spin_splitting_meV": 4, "conduction_spin_splitting_coefficient_α_eV_Å": 0.05}, "ground_state": {"method": "r²SCAN", "program": "dft", "energy_above_hull_meV_per_atom": 0, "magnetic_order": "none"}, "notes_on_the_results": {"notes": ["Without the coupling, neither edge is a threefold level that lies clear of the other bands, so no split-off energy is given.", "Spins at the valence edge: the band's two branches lie within 1 meV of each other. Near Γ they have no splitting that is linear in k, or one with a coefficient under 0.05 eV Å. The fit gives about 0.043, which is too small to be resolved here.", "Spins at the conduction edge: the band's two branches lie 4.3 meV apart. The edge lies 0.043 Å⁻¹ from Γ, where time reversal makes them meet, and 1.1 meV lower than the band there. Near Γ they part by 2αk, with a linear coefficient α of 0.05 eV Å along [0 1 0] and next to nothing across it. The spins keep mostly to one axis, along [1 0 0]. Their component along it makes up 96% of their squared length, with each direction of k weighted by its splitting squared. Rashba's pattern makes up 32% of the spins' squared length, with the same weights."]}, "run_times": {"this_property": ["r²SCAN+SOC single point with band energies (20 atoms, 24 k-points, with a search for the band edges over many further k-points): 2.7 min on 16 vCPUs (AMD EPYC)."]}}